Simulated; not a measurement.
{"formula": "K5TlBr6", "space_group": "C2/m", "property": "Bader charges", "method": {"name": "r²SCAN+rVV10, with Bader's analysis of the density", "program": "our DFT code", "known_error": "In our tests on over 100 crystals, our DFT code's and VASP's mean charges of an element differed by 0.01 e in the median, and by about 0.3 e at most, in perchlorates, where our DFT code's match a calculation with all the electrons."}, "notes": ["A Bader charge is not an oxidation state: in a salt it's usually smaller, and in an alloy it also counts how the atoms share the space.", "Our own script averages the atoms' charges, and gives any maximum of the density on a bond between two like atoms of a non-metal or metalloid to those atoms.", "The values leave out spin–orbit coupling.", "The remaining notes are on the crystal's structure and ground state.", "Without spin–orbit coupling, the gap in r²SCAN+rVV10 of a halide of Tl or Pb is typically about 10% too narrow.", "With spin–orbit coupling a gap in r²SCAN+rVV10 is usually too narrow, so it needn't be nearer the real one than the gap without."], "structure": {"cell": {"a": 8.028, "b": 13.898, "c": 8.022, "beta": 109.48}, "sites": [["K", "2a", 0, 0, 0], ["K", "4g", 0, 0.3353, 0], ["K", "4h", 0, 0.1671, 0.5], ["Tl", "2d", 0, 0.5, 0.5], ["Br", "4i", 0.2465, 0, 0.7512], ["Br", "8j", 0.2473, 0.1685, 0.2475]], "relaxed_in": "r²SCAN+rVV10", "starting_structure": "a calculated one from the Alexandria database"}, "values": {"mean_charges_e": {"K": 0.84, "Tl": 0.66, "Br": -0.81}, "mean_basin_volumes_Å3": {"K": 21.9, "Tl": 33.4, "Br": 46.5}}, "ground_state": {"method": "r²SCAN+rVV10", "program": "our DFT code", "energy_above_hull_meV_per_atom": 5, "magnetic_order": "none"}, "run_times": {"this_property": ["Our DFT code, r²SCAN+rVV10 single point with Bader charges (12 atoms, 96 k-points): 13 s on 16 vCPUs (AMD EPYC)."]}}